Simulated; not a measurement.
{"property": "adsorption energy", "adsorbate": "HfI4", "adsorbate_name": "hafnium tetraiodide", "adsorbate_formula": "HfI4", "surface": "bare Ru(0001)", "series": ["Adsorption of compounds of Hf on bare Ru(0001), changing the ligands", "Adsorption of the compounds MI4 on bare Ru(0001), changing the central atom M", "Adsorption of HfI4 on the close-packed faces of bare metals, changing the metal", "Adsorption of HfI4 on the metals, nitrides and oxides that meet in selective deposition, changing the surface", "Adsorption of HfI4 on Ru(0001), changing how the surface is ended"], "definition": "The energy of the slab with one adsorbate, less those of the relaxed clean slab and the free adsorbate, so that a negative one means binding. It has no zero-point, thermal or spin–orbit term.", "method": "Plane-wave PAW DFT, with a dipole correction and Gaussian smearing of 0.2 eV, extrapolated to none. r²SCAN+rVV10 relaxed the slabs at a cutoff of 570 eV with a shifted 2×2 mesh, and their energies are single points with a shifted 3×3 mesh. rev-vdW-DF2 and vdW-DF2 each relaxed the lowest structure and its references again, with no search of its own (so a looser form may be lower in it) and with the slab scaled to its own lattice, at 510 eV (570 for vdW-DF2). The free adsorbate is in a box, at Γ with 0.01 eV of smearing. The DFT code's cutoffs are the middle of a smooth edge, and its single points have its search for lower electronic states. The slab's runs have no spin.", "slab": "The slab was cut from the bulk crystal, with 4 atomic layers. The lowest 2 are held at the bulk's places. Its cell has 64 Ru, and one adsorbate on one side, which is 0.99 per nm².", "search": "The learned potential PET-MAD with D3 and another learned potential proposed poses from 208 starts and 48 further moves. DFT took a few steps in 10 trials, and went on to relax 5. The search was for the whole molecule, and didn't look for its reactions, whose products may lie much lower. Starts were put in contact, so a barrier may lie between the gas and a structure here.", "known_errors": "Against 16 measured energies of NH₃ and small organic molecules on Cu, Ag, Au and Pt, r²SCAN+rVV10 failed our check. It missed them by 0.22 eV on average (31% of their mean), always binding too strongly, and changes between like cases by 0.22 eV (42%). The other methods' errors in the energies were 11% in rev-vdW-DF2, 34% in vdW-DF2 and 55% in RPBE (4 cases). None of those adsorbates had Hf. Against the RPA on its own structures, on Cu, Ru, Mo and TiN, r²SCAN+rVV10 bound molecules more strongly by 0.42 eV on average (44%, in 38 cases), and atoms and radicals by 0.45 eV (12%, in 17). rev-vdW-DF2 did so by 21% and 13%. In 70 random cases, two searches that were at least as thorough as this one differed by over 0.05 eV in five (by up to 1.2 eV, or about 50%), and in a sixth only one of them found a minimum with the molecule whole. So a lower structure is missed in a few per cent or more. In 25 cases, 1.3 to 2 times the area moved the energy by 0.02 eV on average (1%), and 0.19 at most. On ten metallic faces two more held layers moved CO's and O's energies by 0.06 eV on average (2%), and by 0.13 at most.", "doubts": ["Some of these results are doubtful; see the notes after them."], "adsorption_energy_eV": {"r²SCAN+rVV10": -5.67, "rev-vdW-DF2": -5.15, "vdW-DF2": -2.79}, "agreement": "The 3 functionals agree on the sign. They span 2.88 eV, or 51% of r²SCAN+rVV10's value.", "in_r²SCAN+rVV10": {"geometry": {"about": "A bond here is a distance within 0.4 Å of the sum of two covalent radii, or 0.3 Å with H.", "binding": "Its Hf is bonded to 3 Ru of the surface; 2 of its I are each bonded to 2 Ru of the surface; 2 of its I are each bonded to 3 Ru of the surface.", "bonds_to_the_surface": {"adsorbate Hf (which had bonds to 4 I) to surface Ru": {"ang": [2.43, 2.62, 2.77], "bond_index_ICOBI": [1.01, 0.68, 0.54]}, "adsorbate I (which had bonds to 1 Hf) to surface Ru": {"ang": [2.74, 2.74, 2.75, 2.76, 2.8, 2.83, 2.83, 2.84, 2.85, 2.87], "bond_index_ICOBI": [0.29, 0.25, 0.25, 0.28, 0.25, 0.26, 0.23, 0.26, 0.23, 0.2]}}, "height_of_its_lowest_Hf_over_the_outermost_Ru_ang": 2.02, "its_most_changed_bonds_free_and_adsorbed_ang": {"Hf–I": [[2.661, 3.173], [2.661, 3.08], [2.661, 3.077], [2.661, 3.064]]}, "largest_move_in_the_slab_but_for_H_ang": {"Ru": 0.09}, "shortest_distance_to_its_periodic_images_ang": 4.76}, "parts_of_the_energy_eV": {"straining_the_slab": 0.22, "straining_the_adsorbate": 4.49, "between_its_periodic_images_without_the_slab": -0.06, "joining_the_two_in_those_shapes": -10.32}, "rVV10's_term_within_the_whole_eV": -1.41, "bader_charges_e": {"net_on_the_adsorbate's_atoms": 0.06, "at_its_closest_bonds_before_and_after": {"adsorbate Hf (which had bonds to 4 I)": [2.0, 1.53], "adsorbate I (which had bonds to 1 Hf)": [-0.5, -0.4], "surface Ru": [-0.06, -0.22]}}, "dipole_of_the_free_adsorbate_debye": 0.01, "work_function_clean_and_covered_eV": [5.15, 3.86], "d_band_centre_of_the_clean_site_from_the_fermi_level_eV": {"Ru": -1.59}, "vibrations": {"about": "Harmonic and unscaled. The slab is fixed but for atoms bonded to the adsorbate (unless 6.5 or more times as heavy as their partner), so some modes are partly the slab's. The zero-point change is with all of it fixed. The adsorbed list has only modes with over 12% of their kinetic energy on the adsorbate, so it may lack the Hf–Ru and I–Ru stretching against the surface, in which mostly the slab's lighter atom moves. Modes against the surface are rough, and those under 100 cm⁻¹ aren't listed.", "free_per_cm": [218, 217, 217, 166], "adsorbed_per_cm": [249, 116, 109, 106], "change_of_zero_point_energy_on_adsorption_eV": 0.01}, "other_relaxed_structures": [{"binding": "Its Hf is bonded to 3 Ru of the surface; 2 of its I are each bonded to 3 Ru of the surface; 2 of its I are each bonded to 2 Ru of the surface.", "closest_bonds": ["adsorbate Hf (which had bonds to 4 I) to surface Ru, 2.39 Å", "adsorbate Hf (which had bonds to 4 I) to surface Ru, 2.68 Å"], "energy_from_the_same_zero_eV": -5.66}, {"binding": "Its Hf is bonded to 3 Ru of the surface; 2 of its I are each bonded to 3 Ru of the surface; 1 of its I is bonded to 2 Ru of the surface; 1 of its I is bonded to 1 Ru of the surface.", "closest_bonds": ["adsorbate Hf (which had bonds to 4 I) to surface Ru, 2.43 Å", "adsorbate Hf (which had bonds to 4 I) to surface Ru, 2.72 Å"], "energy_from_the_same_zero_eV": -5.61}, {"binding": "Its Hf is bonded to 3 Ru of the surface; 2 of its I are each bonded to 3 Ru of the surface; 1 of its I is bonded to 1 Ru of the surface; 1 of its I is bonded to 2 Ru of the surface.", "closest_bonds": ["adsorbate Hf (which had bonds to 4 I) to surface Ru, 2.44 Å", "adsorbate Hf (which had bonds to 4 I) to surface Ru, 2.70 Å"], "energy_from_the_same_zero_eV": -5.56}, {"binding": "It is split into HfI3 (bonded to the surface's Ru) and I (bonded to the surface's Ru). Within the adsorbate 1 Hf–I bond opened.", "energy_from_the_same_zero_eV": -5.59}], "structure": {"about": "In Å, from the slab's nearest atom, with z along the outward normal.", "cell_ang": [[10.788, 0.0, 0.0], [-5.394, 9.343, 0.0], [0.0, 0.0, 27.0]], "adsorbate": ["Hf -1.18 0.46 2.08", "I -2.71 3.10 2.44", "I -4.09 -0.79 2.39", "I -0.16 -2.42 2.51", "I 1.76 1.18 2.50"], "nearest_atoms_of_the_slab": ["Ru 0.00 0.00 0.00", "Ru -2.81 -0.02 0.09", "Ru -1.40 -2.33 0.07", "Ru -1.40 2.40 0.13", "Ru 1.30 2.38 0.07", "Ru -4.13 -2.35 0.06", "Ru 2.62 0.02 0.07", "Ru -5.47 0.03 0.06", "Ru 1.29 -2.30 0.06", "Ru -4.12 2.38 0.08", "Ru -2.74 4.70 0.06", "Ru -0.09 -4.67 0.03", "Ru 4.00 2.38 0.04"]}}, "as_the_other_functionals_relaxed_it": {"rev-vdW-DF2": {"lattice_longer_by_percent": 0.5, "bond_from_its_Hf_to_Ru_ang": 2.44}, "vdW-DF2": {"lattice_longer_by_percent": 3.6, "binding": "Its Hf is bonded to 4 Ru of the surface; 1 of its I is bonded to 3 Ru of the surface; 1 of its I is bonded to 2 Ru of the surface; 2 of its I are each bonded to 1 Ru of the surface.", "bond_from_its_Hf_to_Ru_ang": 2.53}}, "orbital_levels_from_the_vacuum_eV": {"about": "An empty level within 1.2 eV of the vacuum is left out.", "r²SCAN+rVV10": {"free_adsorbate": {"highest_filled": -7.1, "lowest_empty": -3.16}}}, "notes_on_the_results": {"doubts": ["It counts as whole, but has 1 Hf–I bond stretched by over 18%, and so has gone part of the way to a reaction."]}, "runs_below": "They are those on the slab with its adsorbate, and any that ran out of memory. The references' had like inputs, and are left out with their warnings. The first steps were stopped after six on purpose, which the DFT code can call a failure.", "run_times": ["relaxations with a learned potential, and not DFT (69 atoms): 27 s on one shared H100.", "search for poses with the learned potential PET-MAD-S 1.6.0 and D3 (69 atoms): 706 s on 16 vCPUs (Intel Xeon).", "r²SCAN+rVV10 first steps from several poses in the DFT code, 3 runs (69 atoms): 329 to 649 s each on 8 vCPUs (AMD EPYC).", "r²SCAN+rVV10 relaxation, 3 runs (69 atoms): 75 to 211 s each on 8 vCPUs (AMD EPYC).", "r²SCAN+rVV10 forces at displaced structures, for vibrations, in the DFT code (69 atoms): 7,449 s on 8 vCPUs (AMD EPYC).", "run in the DFT code that needed more memory: 487 s on 8 vCPUs (AMD EPYC).", "r²SCAN+rVV10 single point (69 atoms): 484 s on 16 vCPUs (AMD EPYC).", "r²SCAN+rVV10 single point, 4 runs (69 atoms): 368 to 547 s each on 8 vCPUs (AMD EPYC).", "rev-vdW-DF2 relaxation (69 atoms): 169 s on 8 vCPUs (AMD EPYC).", "rev-vdW-DF2 single point (69 atoms): 103 s on 8 vCPUs (AMD EPYC).", "vdW-DF2 relaxation (69 atoms): 347 s on 8 vCPUs (AMD EPYC).", "vdW-DF2 single point (69 atoms): 144 s on 8 vCPUs (AMD EPYC)."]}